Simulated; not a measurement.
{"formula": "Y3Co7B2", "space_group": "P6_3/mmc", "property": "magnetocrystalline anisotropy and orbital moments", "method": {"name": "r²SCAN with spin–orbit coupling, in the projected form, by second variation, summed by tetrahedra, without the spins' canting", "program": "dft", "known_error": "On 20 ferromagnetic metals in our tests, given their measured structures and orders, it had the measured easy direction for 16 and the anisotropy constant within a factor of two for 10, but another order can reverse its sign. r²SCAN has no unique form for spins that can tilt. On 60 random magnets with small cells, in the DFT code but with smearing, older PAW data and coarser k-meshes, the spin–orbit part in its multicollinear form, which we trust less, differed from the projected form's by a median of 21%, and had the other sign for 6."}, "notes": ["The anisotropy is for 0 K, and includes the dipolar energy. We haven't tested the orbital moments against measurements.", "The remaining notes are on the crystal's structure and ground state.", "r²SCAN puts the magnetic metals Cr, Fe and Co too low in energy beside many of their compounds, so one that has been made can seem unstable, most of all where that element is among its competing phases.", "r²SCAN can give a metal moments that are too large, or that the real one lacks, and can choose the wrong order."], "caution": "The crystal's structure or ground state is in some doubt; see the notes after the results.", "structure": {"cell": {"a": 5.072, "c": 14.202}, "sites": [["Y", "2c", "1/3", "2/3", 0.25], ["Y", "4f", "1/3", "2/3", 0.0336], ["Co", "2a", 0, 0, 0], ["Co", "12k", 0.1661, 0.3322, 0.6469], ["B", "2b", 0, 0, 0.25], ["B", "2d", "1/3", "2/3", 0.75]], "relaxed_in": "r²SCAN", "starting_structure": "a guess, made by putting other elements into another crystal's structure, and relaxing or resizing it with learned potentials"}, "values": {"anisotropy_constant_MJ_per_m3": -0.61, "anisotropy_energy_meV_per_magnetic_atom": -0.086, "easy_plane_at_right_angles_to": "c", "direction_is_clear_of_the_k_point_error": true, "orbital_moments_μB": {"spins along c": {"Y2": -0.009, "Co1": 0.085, "Co2": 0.068}, "spins along a": {"Y2": -0.008, "Co1": 0.089, "Co2": 0.07}}}, "ground_state": {"method": "r²SCAN", "program": "dft", "energy_above_hull_meV_per_atom": 91, "magnetic_order": "antiferromagnetic", "kind_of_order_is_decided_in_this_method": false}, "notes_on_the_results": {"notes": ["In the calculated order, spins are parallel out to 2.55 Å, and opposed in all of the Co2–Co2 pairs at 2.93 Å and in all at 3.87 Å. An element's sites are numbered as they come in the structure. The real crystal's pattern can be another.", "Spin–orbit coupling is added to the collinear state by second variation. In r²SCAN the spin moments within atomic spheres are Y2 ±0.23, Co1 ±1.71, Co2 ±1.21 μB.", "The spins lie in the plane at right angles to c. Along c they cost 0.086 meV per magnetic atom more, so K = −0.61 MJ/m³, to within about 0.01 from the k-points and how they are summed.", "In meV per magnetic atom, the energy along a less that along c is made of −0.072 from spin–orbit coupling in second variation with smearing, +0.003 from removing the smearing and −0.017 from the dipolar fields between the atoms (without a sample's shape). Half the change in each element's spin–orbit energy is Y −0.004, Co −0.067, B +0.000. That splits what two elements cause together equally between them, and would add up to the first part if second order were exact.", "Orbital moments are means over a site's atoms, projected on orthogonalised (Löwdin) atomic orbitals, in second variation, and positive where parallel to the atom's spin.", "The dipolar part is summed over the spin density of the run without spin–orbit coupling. It leaves out each atom's field on itself, taking an atom to be all the points that lie nearest to it. With touching spheres as the atoms, it would be −0.016 meV per magnetic atom, in place of −0.017.", "In its projected form, r²SCAN sees the spin density only along the direction that is being tested, so a tilt of the spins away from that direction has no exchange field. Symmetry lets the spins cant when they lie along some of these directions. The projected form leaves out the energy of that canting, which can exceed the whole anisotropy, and reverse its sign.", "The finest k-mesh has 1,536 points. The directions' energies are summed on it by tetrahedra, which have no smearing but converge more slowly with the k-mesh. The density, the spin and orbital moments and the elements' shares have a Gaussian smearing of 0.1 eV. The PAW data and the cutoff, of 561 eV, are the defaults of the DFT code.", "The remaining notes are on the crystal's structure and ground state.", "The magnetic order is undecided, since the lowest states are too close to rank with confidence."]}, "run_times": {"this_property": ["r²SCAN single point (24 atoms, 192 k-points, spin-polarised): 59 s on 8 vCPUs (Intel Xeon).", "NumPy and SciPy, dipolar sum over the spin density: 15 s on 8 vCPUs (Intel Xeon).", "r²SCAN single point with force-theorem magnetic anisotropy, continued from the converged state (24 atoms, 192 k-points, 1,536-point k-mesh for the non-self-consistent bands, spin-polarised): 9.1 min on 8 vCPUs (Intel Xeon).", "Together these used 82 vCPU-minutes."]}}